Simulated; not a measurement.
{"formula": "C10H18O4S2", "space_group": "P2_1/c", "property": "electric field gradients and quadrupole couplings", "method": {"name": "r²SCAN+rVV10", "program": "dft", "known_error": "In our tests on 74 crystals, 83 quadrupole couplings of various elements lay typically 10% from the measured ones, and within 25% four times in five, though small ones can be far off."}, "notes": ["The gradients are for atoms at rest. Vzz is the tensor's principal value of largest size. A coupling is the size of eQVzz/h, for the isotope's tabulated quadrupole moment Q (Stone, IAEA, INDC(NDS)-0833, 2021). A site's number counts its element's sites in the structure's order.", "Our tests had no ²H. Where water or a CH₃, NH₃ or NH₄ group turns, a measured coupling is an average, and can be far smaller.", "The remaining notes are on the crystal's structure and ground state.", "In a crystal of molecules, the gap in r²SCAN+rVV10 was typically 35 to 45% narrower than by G₀W₀ in our tests."], "structure": {"cell": {"a": 5.618, "b": 10.542, "c": 11.891, "beta": 117.89}, "sites": [["C", "4e", 0.1029, 0.0293, 0.0305], ["C", "4e", 0.1411, 0.2509, 0.2187], ["C", "4e", 0.3288, 0.0403, 0.323], ["C", "4e", 0.3546, 0.7196, 0.1546], ["C", "4e", 0.3738, 0.1573, 0.26], ["H", "4e", 0.051, 0.7059, 0.3438], ["H", "4e", 0.1351, 0.2168, 0.8045], ["H", "4e", 0.1354, 0.5047, 0.7625], ["H", "4e", 0.1706, 0.1666, 0.6716], ["H", "4e", 0.1892, 0.6517, 0.1244], ["H", "4e", 0.3263, 0.072, 0.4098], ["H", "4e", 0.3153, 0.7008, 0.702], ["H", "4e", 0.3648, 0.7557, 0.0711], ["H", "4e", 0.4905, 0.5289, 0.849], ["O", "4e", 0.3947, 0.2212, 0.0477], ["O", "4e", 0.385, 0.5196, 0.3473], ["S", "4e", 0.3999, 0.11, 0.1195]], "relaxed_in": "r²SCAN+rVV10", "starting_structure": "a measured one from the Crystallography Open Database"}, "values": {"sites": {"C1": {"Vzz_1e21_V_per_m2": -1.74, "asymmetry": 0.28}, "C2": {"Vzz_1e21_V_per_m2": 1.3, "asymmetry": 0.03}, "C3": {"Vzz_1e21_V_per_m2": 1.2, "asymmetry": 0.12}, "C4": {"Vzz_1e21_V_per_m2": 1.36, "asymmetry": 0.18}, "C5": {"Vzz_1e21_V_per_m2": 2.57, "asymmetry": 0.08}, "H1": {"Vzz_1e21_V_per_m2": 2.76, "asymmetry": 0.04, "isotope": "2H", "quadrupole_coupling_size_MHz": 0.191, "highest_NQR_line_MHz": 0.145}, "H2": {"Vzz_1e21_V_per_m2": 2.77, "asymmetry": 0.04, "isotope": "2H", "quadrupole_coupling_size_MHz": 0.191, "highest_NQR_line_MHz": 0.145}, "H3": {"Vzz_1e21_V_per_m2": 2.74, "asymmetry": 0.04, "isotope": "2H", "quadrupole_coupling_size_MHz": 0.19, "highest_NQR_line_MHz": 0.144}, "H4": {"Vzz_1e21_V_per_m2": 2.83, "asymmetry": 0.05, "isotope": "2H", "quadrupole_coupling_size_MHz": 0.196, "highest_NQR_line_MHz": 0.149}, "H5": {"Vzz_1e21_V_per_m2": 2.8, "asymmetry": 0.03, "isotope": "2H", "quadrupole_coupling_size_MHz": 0.193, "highest_NQR_line_MHz": 0.147}, "H6": {"Vzz_1e21_V_per_m2": 2.77, "asymmetry": 0.03, "isotope": "2H", "quadrupole_coupling_size_MHz": 0.191, "highest_NQR_line_MHz": 0.145}, "H7": {"Vzz_1e21_V_per_m2": 2.82, "asymmetry": 0.04, "isotope": "2H", "quadrupole_coupling_size_MHz": 0.195, "highest_NQR_line_MHz": 0.148}, "H8": {"Vzz_1e21_V_per_m2": 2.74, "asymmetry": 0.04, "isotope": "2H", "quadrupole_coupling_size_MHz": 0.19, "highest_NQR_line_MHz": 0.144}, "H9": {"Vzz_1e21_V_per_m2": 2.79, "asymmetry": 0.02, "isotope": "2H", "quadrupole_coupling_size_MHz": 0.193, "highest_NQR_line_MHz": 0.146}, "O1": {"Vzz_1e21_V_per_m2": 11.9, "asymmetry": 0.17, "Vzz_axis": "towards a neighbouring S", "isotope": "17O", "quadrupole_coupling_size_MHz": 7.36, "highest_NQR_line_MHz": 2.2}, "O2": {"Vzz_1e21_V_per_m2": 11.8, "asymmetry": 0.17, "Vzz_axis": "towards a neighbouring S", "isotope": "17O", "quadrupole_coupling_size_MHz": 7.29, "highest_NQR_line_MHz": 2.17}, "S": {"Vzz_1e21_V_per_m2": 7.21, "asymmetry": 0.68, "isotope": "33S", "quadrupole_coupling_size_MHz": 12.1, "highest_NQR_line_MHz": 6.5}}}, "ground_state": {"method": "r²SCAN+rVV10", "program": "dft", "energy_above_hull_meV_per_atom": 224, "magnetic_order": "none"}, "notes_on_the_results": {"notes": ["By Löwdin's projections, O1's p orbital along the axis of Vzz holds 1.45 electrons, and the two across it 1.75 each on average; O2's p orbital along the axis of Vzz holds 1.45 electrons, and the two across it 1.74 each on average. These counts move charge from anions to cations, so they compare only between sites with like neighbours, and to about 0.03 electron. In our tests such counts followed large changes of a gradient, but not always those of about 10%."]}, "run_times": {"this_property": ["r²SCAN+rVV10 single point with electric field gradients (68 atoms, 72 k-points): 22 s on 16 vCPUs (AMD EPYC).", "r²SCAN+rVV10 single point (68 atoms, 72 k-points): 31 s on 16 vCPUs (AMD EPYC).", "Together these used 14 vCPU-minutes."]}}